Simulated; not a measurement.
{"formula": "VCrPd", "space_group": "P4/nmm", "property": "plasma frequency and Fermi velocity", "method": {"name": "r²SCAN", "program": "The DFT code and BoltzTraP2 26.3.1", "known_error": "In our tests on 28 metals, its plasma frequencies missed the measured ones by 13% in the median and were mostly too high, most of all in the magnets Fe and FeSn, at 1.7 and 2.6 times the measured."}, "notes": ["BoltzTraP2 interpolated the bands from 576 irreducible k-points. The sums over the Fermi surface are at 300 K, without spin–orbit coupling. The plasma frequency is Drude's, unscreened. All electrons are taken to have one mean free path λ, which isn't calculated. Correlations that make electrons heavier are left out.", "These are the figures of the magnetic order that is given, and can change much with that order.", "The remaining notes are on the crystal's structure and ground state.", "r²SCAN puts the magnetic metals Cr, Fe and Co too low in energy beside many of their compounds, so one that has been made can seem unstable, most of all where that element is among its competing phases.", "r²SCAN can give a metal moments that are too large, or that the real one lacks, and can choose the wrong order."], "values": {"plasma_frequency_eV": 2.22, "rms_fermi_velocity_1e5_m_per_s": 2.37, "resistivity_times_mean_free_path_1e-16_ohm_m2": 29.3, "lowest_plasma_frequency_eV": 1.57, "highest_plasma_frequency_eV": 2.48, "resistivity_times_mean_free_path_along_best_axis_1e-16_ohm_m2": 22.7, "resistivity_times_mean_free_path_along_worst_axis_1e-16_ohm_m2": 70.3}, "structure": {"origin_choice": 2, "cell": {"a": 2.975, "c": 9.434}, "sites": [["V", "2c", 0.25, 0.25, 0.2392], ["Cr", "2c", 0.25, 0.25, 0.9232], ["Pd", "2c", 0.25, 0.25, 0.6034]], "relaxed_in": "r²SCAN", "starting_structure": "a calculated one from the Alexandria database"}, "ground_state": {"method": "r²SCAN", "program": "dft", "energy_above_hull_meV_per_atom": 66, "magnetic_order": "antiferromagnetic"}, "notes_on_the_results": {"notes": ["The plasma frequency is 2.48 eV in the ab plane and 1.57 along c, with a root mean square of 2.22. On their own k-mesh, these sums have 0.47 states per eV and atom at the Fermi level.", "The resistivity times λ is 22.7 × 10⁻¹⁶ Ω m² in the ab plane and 70.3 along c, with a harmonic mean of 29.3."]}, "run_times": {"this_property": ["r²SCAN single point with band energies (6 atoms, 1,152 k-points, bands at 98 k-points, spin-polarised): 38 s on 4 vCPUs (AMD EPYC).", "r²SCAN single point with band energies, 4 runs (6 atoms, 1,152 k-points, spin-polarised): from 18 s (bands at 234 k-points) to 32 s (bands at 576 k-points) on 16 vCPUs (AMD EPYC), summing to 97 s.", "BoltzTraP2, band interpolation and Boltzmann transport, 3 runs (6 atoms, 12 bands): from 5 s (98 irreducible k-points) to 8 s (576 irreducible k-points) on 4 vCPUs (AMD EPYC), summing to 18 s.", "Together these used 30 vCPU-minutes."]}}